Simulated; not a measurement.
{"material": "amorphous Co₉₀Hf₁₀", "nominal_atomic_percent": {"Co": 90.0, "Hf": 10.0}, "how_its_cells_were_made": "The learned potential PET-OMat-S 1.0 cooled 4 melts of about 100 atoms (starting temperature 1700 to 1900 K) at 14 to 120 K/ps, with its pressure corrected to DFT's, to 45% of their starting temperature, and then to 300 K in a few ps. VASP, in r²SCAN at one k-point, with collinear spin from a ferromagnetic start, then relaxed each glass's atoms and volume at 0 K. So fast a quench leaves more disorder than a real glass has, and the composition may really crystallise or unmix.", "cell": "Number 4 of 4. One cell's values scatter about the glass's.", "atoms_in_the_cell": {"Co": 90, "Hf": 10}, "structure": {"method": "A learned potential's quench, relaxed in r²SCAN by VASP.", "cubic_cell_side_angstrom": 10.592, "positions_angstrom": {"Co": [[8.25, 10.34, 5.91], [5.32, 5.28, 1.62], [6.49, 7.1, 0.73], [6.95, 4.34, 2.94], [4.35, 3.79, 0.08], [1.35, 7.76, 10.33], [7.86, 0.83, 1.16], [9.87, 3.19, 5.49], [0.32, 4.08, 1.1], [5.39, 3.97, 6.87], [10.22, 8.13, 1.48], [2.72, 9.86, 10.23], [10.51, 2.28, 2.77], [7.9, 10.07, 3.47], [5.49, 5.08, 4.67], [6.68, 8.4, 5.33], [3.3, 1.57, 9.33], [2.9, 8.03, 6.68], [1.01, 0.83, 8.77], [6.22, 0.4, 5.07], [9.57, 8.15, 9.62], [2.91, 9.11, 3.98], [5.19, 8.1, 7.56], [1.67, 9.16, 1.77], [9.05, 8.1, 5.22], [2.12, 3.04, 0.07], [10.13, 5.62, 5.47], [10.12, 7.2, 7.6], [7.71, 2.33, 9.83], [3.37, 3.8, 8.26], [9.8, 4.79, 7.65], [1.06, 6.26, 1.46], [5.89, 7.0, 3.12], [5.24, 9.3, 3.64], [7.45, 4.36, 8.12], [8.31, 9.2, 0.74], [3.68, 5.71, 3.52], [4.61, 1.57, 6.99], [4.48, 9.7, 5.93], [2.29, 2.02, 7.1], [10.02, 0.55, 4.53], [7.91, 8.42, 7.45], [7.0, 8.51, 9.51], [5.78, 2.75, 4.82], [7.69, 4.21, 5.57], [9.56, 2.57, 8.31], [1.61, 0.94, 0.91], [10.07, 9.48, 7.04], [0.22, 9.94, 10.48], [10.07, 6.78, 3.5], [8.14, 6.35, 9.12], [4.84, 8.7, 10.04], [3.95, 1.7, 1.17], [9.21, 4.16, 9.94], [2.84, 4.79, 1.59], [6.27, 10.21, 7.48], [9.23, 4.41, 3.43], [2.27, 2.63, 2.51], [8.58, 3.18, 1.4], [3.63, 10.14, 8.08], [10.17, 1.88, 0.04], [3.19, 7.58, 8.94], [10.25, 1.22, 6.74], [0.94, 3.73, 8.88], [1.79, 7.23, 3.4], [0.78, 7.79, 5.66], [4.53, 3.39, 2.87], [6.14, 9.24, 1.53], [1.32, 4.1, 6.52], [6.11, 6.22, 6.59], [7.8, 6.21, 4.31], [4.47, 7.41, 5.05], [6.93, 4.52, 10.57], [3.81, 5.8, 7.09], [5.85, 0.83, 2.57], [1.51, 6.12, 7.8], [6.21, 2.72, 1.26], [3.46, 3.72, 5.37], [1.32, 2.15, 4.93], [1.53, 0.41, 3.23], [0.04, 5.94, 9.77], [2.51, 5.48, 9.9], [3.82, 10.13, 1.8], [8.27, 6.25, 6.67], [2.28, 6.07, 5.42], [0.11, 9.08, 3.71], [8.03, 7.97, 2.78], [9.96, 0.12, 2.0], [5.6, 2.93, 8.99], [1.32, 8.93, 8.31]], "Hf": [[8.73, 0.06, 9.0], [3.69, 7.47, 1.37], [1.19, 4.5, 3.73], [8.02, 2.01, 3.73], [5.65, 0.52, 10.07], [7.35, 2.0, 6.96], [5.3, 5.94, 9.27], [8.76, 5.94, 1.25], [1.72, 10.3, 5.99], [3.79, 1.18, 4.23]]}}, "density": {"method": "The volume that VASP's r²SCAN gave after the learned potential's quench.", "known_error": "Against 31 measured amorphous metals it was 3% high on average, and its root-mean-square error in a change was 9%.", "g_per_cm3": 9.9}}